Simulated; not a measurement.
{"formula": "Sr2LaMoO6", "space_group": "P2_1/c", "property": "altermagnetism and spin splitting", "method": {"name": "r²SCAN+U (U = 2.7 eV on Mo)", "program": "dft", "known_error": "Its classing of a given order agreed with a second analysis for all 137 antiferromagnets in our tests, so it is as sure as the calculated order and structure."}, "notes": ["The remaining notes are on the crystal's structure and ground state.", "The gap in r²SCAN+U may be too narrow, but a U on Mo or W can also open a gap in a crystal that is really a metal.", "r²SCAN+U can choose the wrong magnetic order, or give one to a crystal that really has none.", "A U can give moments to a compound with one d electron that really has none, as it does the metal SrVO₃, and VO₂, whose ions really pair."], "values": {"is_altermagnet": false, "largest_spin_moment_within_a_sphere_μB": 0.53, "best_other_order_less_best_altermagnet_meV_per_magnetic_atom": -5.7}, "structure": {"cell": {"a": 5.903, "b": 6.074, "c": 10.156, "beta": 125.03}, "sites": [["Sr", "4e", 0.2688, 0.0461, 0.749], ["La", "2a", 0, 0, 0], ["Mo", "2d", 0.5, 0, 0.5], ["O", "4e", 0.1809, 0.0362, 0.2827], ["O", "4e", 0.281, 0.6928, 0.0503], ["O", "4e", 0.3756, 0.2311, 0.0623]], "relaxed_in": "r²SCAN+U (U = 2.7 eV on Mo)", "starting_structure": "a calculated one from the Alexandria database"}, "ground_state": {"method": "r²SCAN+U", "program": "dft", "energy_above_hull_meV_per_atom": 47, "magnetic_order": "antiferromagnetic"}, "notes_on_the_results": {"notes": ["In the calculated order, spins are opposed in 2/3 of the Mo–Mo pairs at 5.91 Å and in half at 5.95 Å. The real crystal's pattern can be another.", "It isn't an altermagnet, since a translation takes one spin's atoms to the other's, which makes the two spins' bands the same at every k-point. Of the orders that were searched, the best altermagnet lies 5.7 meV per Mo higher. That compares the best order of each sort on the structure and k-points of the search's rougher runs, and so leaves out what each gains by relaxing."]}}